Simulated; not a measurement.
{"formula": "V4AuC3", "space_group": "P6_3/mmc", "property": "orbital make-up of the electronic states", "method": {"name": "r²SCAN, with Löwdin's projections of the states", "program": "our DFT code", "known_error": "In our tests on 61 crystals, our DFT code and VASP agreed within 0.05 eV on a centre and 1 point on a share nine times in ten, but another choice of orbitals often changes a share by 10 to 60% of itself, and typically moves a centre by 0.1 eV, or by 0.3 for an early metal's d and 0.7 for a metal's p."}, "notes": ["Our DFT code projects the states on free atoms' orbitals, made orthogonal by Löwdin's method, and our own script averages over energy, so counts and shares are approximate.", "A shell's centre is the mean energy of the middle 80% of its filled states, over all its element's atoms, and its marks are the means around their 10% and 90% points. Its count includes its share of the bonds, so a formally empty shell has one too.", "Energies are from the Fermi level, and states are counted down to −12 eV, or −17 for V 3d and C 2p. A shell may have gaps between its marks, so its centre is a mean and needn't be a level. Weight in a distant band can pull a mark far out, and the centre too.", "Densities of states are of both spins, and are converged to about 5%, except beside narrow peaks and in dips. Those at the Fermi level are averaged over about 0.1 eV, so beside a steep edge they take in its tail.", "The rest of the states lies in shells that aren't named, such as most elements' outer s, or in no orbital, as between the atoms. Most metals' empty p shells aren't projected on, so their neighbours' counts and shares take in part of that weight.", "These states are calculated without spin–orbit coupling, which would split Au 5d."], "structure": {"cell": {"a": 2.919, "c": 23.07}, "sites": [["V", "4e", 0, 0, 0.1511], ["V", "4f", "1/3", "2/3", 0.0533], ["Au", "2c", "1/3", "2/3", 0.25], ["C", "2a", 0, 0, 0], ["C", "4f", "1/3", "2/3", 0.6063]], "relaxed_in": "r²SCAN", "starting_structure": "a calculated one from the Open Quantum Materials Database"}, "values": {"filled_shells": {"V 3d": {"electrons_per_atom": 3.8, "centre_eV": -3.09, "lower_mark_eV": -7.5, "upper_mark_eV": -0.4}, "Au 5d": {"electrons_per_atom": 9.6, "centre_eV": -4.95, "lower_mark_eV": -6.4, "upper_mark_eV": -3.0}, "C 2p": {"electrons_per_atom": 3.3, "centre_eV": -4.54, "lower_mark_eV": -6.4, "upper_mark_eV": -2.5}}, "states_at_the_fermi_level_per_eV_per_atom": 0.56, "mean_states_per_eV_per_atom_in_ranges_from_the_fermi_level": {"−1.5 to 0 eV": 0.54, "−0.3 to 0 eV": 0.5, "0 to 0.3 eV": 0.52, "0 to 1.5 eV": 0.84}, "shares_at_the_fermi_level_percent": {"V 3d": 90, "C 2p": 4, "Au 5d": 3, "the rest": 3}, "states_at_the_fermi_level_per_eV_per_atom_of_its_element": {"V 3d": 1.01, "Au 5d": 0.13, "C 2p": 0.054}}, "ground_state": {"method": "r²SCAN", "program": "our DFT code", "energy_above_hull_meV_per_atom": 61, "magnetic_order": "none"}, "notes_on_the_results": {"notes": ["Within 1.5 eV of the Fermi level the density of states, per eV and atom and averaged over about 0.1 eV, is highest (1.54) at +1.35 eV. Within 1.5 eV of the Fermi level it is lowest (0.36) at −1.25 eV."]}, "run_times": {"this_property": ["Our DFT code, r²SCAN single point with density of states (16 atoms, 588 k-points, 2,028-point k-mesh for the density of states): 29 s on 16 vCPUs (Intel Xeon)."]}}